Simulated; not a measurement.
{"formula": "MgSc2Se4", "space_group": "Fd-3m", "property": "point defect", "of": {"defect": "Co on Mg's site"}, "method": {"name": "HSE06 supercell at one k-point, with the atoms held where r²SCAN left them after a search in PBEsol, and corrected for its size", "program": "VASP 6.6.1, with our DFT code for the band gap and the permittivities, and pydefect 0.10.1 for the correction", "known_error": "Twelve levels of V to Ni in five semiconductors, none an oxide or halide, lay 0.2 eV too near the valence band on average and up to 0.75."}, "notes": ["VASP then ran HSE06 on four of the defect's structures and on the perfect cell, with the atoms held. Those are the states that were stable in r²SCAN or might become so, with any other spin that lay lowest in PBEsol but that neither of the two could hold, and the hybrid hasn't tested any other charge. The valence-band top is the perfect cell's highest level, moved by r²SCAN's step from its k-point to the true top, and the gap of 2.0 eV is HSE06's by our DFT code.", "Where Co has a partly filled d or f shell, its levels are less sure, since its structures and spins come from semilocal functionals, and a hybrid too can misplace such a shell.", "Only the nearest neighbours are listed, so longer bonds may be left out.", "The remaining notes are on the crystal's structure and ground state.", "The gap in r²SCAN is typically 20 to 30% too narrow, by our tests."], "caution": "The crystal's structure or ground state is in some doubt; see the notes after the results.", "values": {"host_band_gap_eV": 2.03, "stable_charges": [0], "transition_levels": []}, "structure": {"origin_choice": 2, "cell": {"a": 11.176}, "sites": [["Mg", "8a", 0.125, 0.125, 0.125], ["Sc", "16d", 0.5, 0.5, 0.5], ["Se", "32e", 0.2575, 0.2575, 0.2575]], "relaxed_in": "r²SCAN", "starting_structure": "a calculated one from the Materials Project"}, "ground_state": {"method": "r²SCAN", "program": "our DFT code", "energy_above_hull_meV_per_atom": 0, "magnetic_order": "none"}, "notes_on_the_results": {"notes": ["Charges from +3 to −1 were calculated, in a supercell of 56 atoms whose images lie 11.2 Å apart. There, at one mean-value k-point, away from Γ, VASP relaxed 24 defect structures with PBEsol, and then, with r²SCAN, the best at each charge that the defect held. A relaxation stops, often at its first step in the second functional, once it is predicted to gain under 4 meV more in the first or 8 meV in the second, and that gain is counted. One that runs out of steps may have up to 50 meV left. The size correction (after Kumagai and Oba) uses a static permittivity of 14.6.", "The defect is neutral at every Fermi level, with no level found in the gap. No positive state was found to be stable in the gap. No negative state was found to be stable in the gap (though the crossing (0/−1) lies only 0.11 eV inside the conduction band).", "Counting from the valence-band top, the study from r²SCAN's energies, in the same gap, has (0/−1) at 1.79 eV.", "At a charge of 0, with three unpaired electrons and 93% of the atoms' spin on one Co, it has 4 Se at 2.46 Å, where Mg had 4 Se at 2.57 Å.", "In HSE06 some of the charge is in a band at a charge of +2 and +1, so those are left out.", "The remaining notes are on the crystal's structure and ground state.", "Learned potentials relaxed some other structures of this formula and put them higher, and DFT didn't calculate them, so one may still be lower."]}, "run_times": {"this_property": ["Our DFT code, r²SCAN single point (14 atoms, 3×3×3 k-mesh): 5 s on 4 vCPUs (AMD EPYC 9R45).", "Our DFT code, HSE06 single point (14 atoms, 3×3×3 k-mesh): 29 s on 16 vCPUs (AMD EPYC).", "Our DFT code, r²SCAN single point with band energies (14 atoms, 4×4×4 k-mesh, bands at 4 k-points): 10 s on 4 vCPUs (AMD EPYC).", "Our DFT code, r²SCAN DFPT Γ-point phonons, permittivity and Born charges with their ground state (14 atoms, 4×4×4 k-mesh, further k-points of its own for the field's response): 1.8 min on 4 vCPUs (AMD EPYC 9R45).", "pydefect, finite-size charge corrections, 28 runs: 2 to 4 s each on 4 vCPUs, summing to 69 s.", "Its runs, timed or not, include those on the perfect crystal, and the semilocal search for the defect's structures."]}}